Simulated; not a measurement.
{"formula": "Na2TlNiO4", "space_group": "P2/m", "property": "magnetic ground state among collinear orders", "method": {"name": "r²SCAN+U (U = 2.4 eV on Ni)", "program": "dft", "known_error": "On oxides and halides with a U in our tests, it told rightly whether a magnet has a net moment or is an antiferromagnet in 158 of 184, missed measured ordered moments by 0.3 μB on average, and gave an order to 10 of 11 that really have none. Its competing phases and elements may have used any of our builds. Put on one zero, their energies agreed within 0.13 meV per atom in nine of ten, but about one magnetic run in fifty ended in another state."}, "notes": ["The moments are spins alone, and a site's is that within a sphere whose radius is about 0.4 of its atom's shortest bond.", "A label such as O1 counts that element's sites, in the structure's order.", "The values with spin–orbit coupling rest on a further run, with no atom moved and the spins started along c. All the others leave it out."], "caution": "Some of these results are doubtful; see the notes after them.", "values": {"magnetic_order": "antiferromagnetic", "kind_of_order_is_decided_in_this_method": false, "net_moment_μB_per_formula_unit": 0.0, "site_moments_μB": {"Ni": [1.12, -1.12], "O1": [0.1, -0.1]}, "with_spin_orbit": {"sizes_of_spin_moments_μB": {"Ni": 1.11}}, "without_it_on_the_same_k_points": {"sizes_of_spin_moments_μB": {"Ni": 1.12}}, "list_of_orders": [{"order": "the ground state's order (spins opposed in all of the Ni–Ni pairs at 3.22 Å, all at 5.46 Å and all at 5.62 Å)", "energy_meV_per_magnetic_atom": -1.6}, {"order": "spins opposed in all of the Ni–Ni pairs at 3.22 Å, all at 5.46 Å and half at 5.62 Å", "energy_meV_per_magnetic_atom": -0.9}, {"order": "spins opposed in all of the Ni–Ni pairs at 3.22 Å, all at 5.46 Å and none at 5.62 Å", "energy_meV_per_magnetic_atom": -0.6}, {"order": "parallel spins", "energy_meV_per_magnetic_atom": 0}]}, "structure": {"cell": {"a": 5.457, "b": 3.222, "c": 5.615, "beta": 108.14}, "sites": [["Na", "1a", 0, 0, 0], ["Na", "1e", 0.5, 0.5, 0], ["Tl", "1f", 0, 0.5, 0.5], ["Ni", "1g", 0.5, 0, 0.5], ["O", "2m", 0.2848, 0, 0.71], ["O", "2n", 0.2805, 0.5, 0.2912]], "relaxed_in": "r²SCAN+U (U = 2.4 eV on Ni)", "starting_structure": "a calculated one from the Alexandria database"}, "ground_state": {"method": "r²SCAN+U", "program": "dft", "energy_above_hull_meV_per_atom": 92}, "notes_on_the_results": {"notes": ["By their coarse meshes of k-points, the list's energies can be several meV off.", "The magnetic order is undecided, since the lowest states are too close to rank with confidence. One of them has a net moment of 1.0 μB per formula unit, and the values are for another. Spins are opposed in all of the Ni–Ni pairs at 3.22 Å. The spins form alternating (1 1 −1) layers, 2.6 Å apart.", "This is the lowest state found from 12 collinear starts. The list's distances and energies, per Ni, are from rougher runs with fewer k-points, on the structure relaxed from parallel spins. With the two compared states relaxed and with the full k-points, this state lies 2.3 meV per Ni below parallel spins. The list leaves out further states, from +0.9 up.", "The electrons with a U may settle in several states, and this is the lowest that a search found in this cell.", "The crystal comes out as a metal with its U, which suits insulators: a U favours moments, and an order of charges or orbitals that would open a gap can be missed."]}}